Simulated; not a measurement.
{"formula": "MgHfGa6", "space_group": "P4/mmm", "property": "plasma frequency and Fermi velocity", "method": {"name": "r²SCAN", "program": "The DFT code and BoltzTraP2 26.3.1", "known_error": "In our tests on 28 metals, its plasma frequencies missed the measured ones by 13% in the median and were mostly too high, most of all in the magnets Fe and FeSn, at 1.7 and 2.6 times the measured."}, "notes": ["BoltzTraP2 interpolated the bands from 936 irreducible k-points. The sums over the Fermi surface are at 300 K, without spin–orbit coupling. The plasma frequency is Drude's, unscreened. All electrons are taken to have one mean free path λ, which isn't calculated. Correlations that make electrons heavier are left out."], "values": {"plasma_frequency_eV": 6.13, "rms_fermi_velocity_1e5_m_per_s": 8.42, "resistivity_times_mean_free_path_1e-16_ohm_m2": 12.0, "lowest_plasma_frequency_eV": 6.03, "highest_plasma_frequency_eV": 6.33, "resistivity_times_mean_free_path_along_best_axis_1e-16_ohm_m2": 11.4, "resistivity_times_mean_free_path_along_worst_axis_1e-16_ohm_m2": 12.2}, "structure": {"cell": {"a": 5.835, "c": 3.999}, "sites": [["Mg", "1a", 0, 0, 0], ["Hf", "1c", 0.5, 0.5, 0], ["Ga", "2f", 0, 0.5, 0], ["Ga", "4k", 0.2471, 0.2471, 0.5]], "relaxed_in": "r²SCAN", "starting_structure": "a calculated one from the Alexandria database"}, "ground_state": {"method": "r²SCAN", "program": "dft", "energy_above_hull_meV_per_atom": 74, "magnetic_order": "none"}, "notes_on_the_results": {"notes": ["The plasma frequency is 6.03 eV in the ab plane and 6.33 along c, with a root mean square of 6.13. On their own k-mesh, these sums have 0.35 states per eV and atom at the Fermi level.", "The resistivity times λ is 12.2 × 10⁻¹⁶ Ω m² in the ab plane and 11.4 along c, with a harmonic mean of 12.0."]}, "run_times": {"this_property": ["r²SCAN single point with band energies, 2 runs (8 atoms, 320 k-points): 12 s (bands at 69 k-points) and 13 s (bands at 150 k-points) on 4 vCPUs (AMD EPYC).", "r²SCAN single point with band energies, 5 runs (8 atoms, 320 k-points): from 9 s (bands at 357 k-points) to 17 s (bands at 320 k-points) on 16 vCPUs (AMD EPYC), summing to 65 s.", "BoltzTraP2, band interpolation and Boltzmann transport, 4 runs (8 atoms, 5 bands): from 7 s (150 irreducible k-points) to 17 s (936 irreducible k-points) on 4 vCPUs (AMD EPYC), summing to 43 s.", "Together these used 22 vCPU-minutes."]}}